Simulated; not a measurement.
{"formula": "La6RhPd5", "space_group": "Immm", "property": "electric field gradients and quadrupole couplings", "method": {"name": "r²SCAN", "program": "our DFT code", "known_error": "In our tests on 74 crystals, 83 quadrupole couplings of various elements lay typically 10% from the measured ones, and within 25% four times in five, though small ones can be far off."}, "notes": ["The gradients are for atoms at rest. Vzz is the tensor's principal value of largest size. A coupling is the size of eQVzz/h, for the isotope's tabulated quadrupole moment Q (Stone, IAEA, INDC(NDS)-0833, 2021). A site's number counts its element's sites in the structure's order."], "caution": "Some of these results are doubtful; see the notes after them.", "structure": {"cell": {"a": 5.152, "b": 7.308, "c": 15.523}, "sites": [["La", "4g", 0, 0.2413, 0], ["La", "8l", 0, 0.2543, 0.3378], ["Rh", "2b", 0, 0.5, 0.5], ["Pd", "2c", 0.5, 0.5, 0], ["Pd", "4i", 0, 0, 0.1774], ["Pd", "4j", 0.5, 0, 0.3317]], "relaxed_in": "r²SCAN", "starting_structure": "a calculated one from the Alexandria database"}, "values": {"sites": {"La1": {"Vzz_1e21_V_per_m2": 1.36, "asymmetry": 0.9, "Vzz_axis": "along c", "isotope": "139La", "quadrupole_coupling_size_MHz": 6.75, "highest_NQR_line_MHz": 1.32}, "La2": {"Vzz_1e21_V_per_m2": -0.62, "asymmetry": 0.85, "Vzz_axis": "at 15° to its shortest bond (to Rh)", "isotope": "139La", "quadrupole_coupling_size_MHz": 3.08, "highest_NQR_line_MHz": 0.609}, "Rh": {"Vzz_1e21_V_per_m2": null}, "Pd1": {"Vzz_1e21_V_per_m2": 1.93, "asymmetry": 0.55, "isotope": "105Pd", "quadrupole_coupling_size_MHz": 30.8, "highest_NQR_line_MHz": 8.78}, "Pd2": {"Vzz_1e21_V_per_m2": -1.17, "asymmetry": 0.1, "isotope": "105Pd", "quadrupole_coupling_size_MHz": 18.7, "highest_NQR_line_MHz": 5.6}, "Pd3": {"Vzz_1e21_V_per_m2": -0.56, "asymmetry": 0.52, "isotope": "105Pd", "quadrupole_coupling_size_MHz": 8.86, "highest_NQR_line_MHz": 2.54}}}, "ground_state": {"method": "r²SCAN", "program": "our DFT code", "energy_above_hull_meV_per_atom": 78, "magnetic_order": "none"}, "notes_on_the_results": {"notes": ["In 10²¹ V/m², Vzz comes out as +0.38 (asymmetry 0.26) at Rh. That isn't given as a value, since it changes much with the k-points.", "At La1, a coarser mesh of k-points changes the gradient by 12%.", "At La2, a coarser mesh of k-points changes the gradient by 14%.", "The gradient at Pd1, Pd2 and Pd3 is what is left of large parts that cancel. In our repeats of gradients over 0.3 × 10²¹ V/m² that passed our other checks, our DFT code's and VASP's sizes differed by over a quarter at 3 of 36 sites of Pd and 12 of 55 of Pt.", "At Pd1, Pd2 and Pd3, a coarser mesh of k-points may change the gradient by up to a quarter, or by 0.04 × 10²¹ V/m² where it is small.", "Where the asymmetry is near 1, Vzz's sign and axis say little."]}, "run_times": {"this_property": ["Our DFT code, r²SCAN single point with electric field gradients, 2 runs (12 atoms): 17 s (320 k-points) and 18 s (648 k-points) on 16 vCPUs (AMD EPYC)."]}}